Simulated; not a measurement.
{"formula": "Ca2Pd6BAs", "space_group": "Pmmn", "property": "relaxed structure and formation energy", "method": {"name": "r²SCAN", "program": "dft", "known_error": "On alloys and other crystals with few anions or none in our tests, it missed measured formation enthalpies by 0.05 eV per atom and volumes by 1.5% on average. Its competing phases and elements may have used any of our builds. Put on one zero, their energies agreed within 0.13 meV per atom in nine of ten, but about one magnetic run in fifty ended in another state."}, "notes": ["A learned potential took the relaxation's first steps, and DFT finished it. No distortion of lower symmetry was looked for, except any that an order of spins or orbitals brings, so the crystal may be unstable against one.", "The hull is built from a list of measured and predicted phases of these elements, in the same method. Most of those were relaxed by a learned potential and then loosely by DFT, which in a few left the potential's cell as it was.", "In our tests the cohesive energies of 22 transition metals missed by 0.4 eV per atom on average, and a compound carries its elements' errors in proportion.", "The states at the Fermi level are averaged over about 0.1 eV.", "A label such as Pd1 counts that element's sites, in the structure's order.", "Our list of phases has no other structure of this formula, so none was compared."], "values": {"formation_energy_eV_per_atom": -0.669, "energy_above_hull_meV_per_atom": 40, "cohesive_energy_eV_per_atom": 4.45, "band_gap_eV": 0.0, "states_at_fermi_level_per_eV_per_atom": 0.35, "unenhanced_sommerfeld_coefficient_mJ_per_K2_per_mol_of_atoms": 0.82, "density_g_per_cm3": 7.6, "volume_Å3_per_atom": 17.58, "magnetic_order": "none", "dimensions_of_bonding": 3, "is_polar": false, "nearest_neighbours_Å": {"Pd–B": 2.05, "Pd–As": 2.46, "Ca–Pd": 2.97}, "neighbours": {"Ca": "11 Pd at 2.97 to 3.49 Å, 2 As at 3.42 Å and 1 Ca at 3.71 Å [1 more As at 3.76 Å]", "Pd1": "1 B at 2.10 Å, 1 As at 2.50 Å (B–Pd–As 147°), 6 Pd (4 at 2.83 and 2 at 3.07 Å) and 3 Ca (2 at 3.02 and 1 at 3.15 Å)", "Pd2": "1 B at 2.07 Å, 1 As at 2.46 Å (B–Pd–As 171°), 5 Pd at 2.84 to 3.07 Å and 4 Ca (2 at 2.97 and 2 at 3.24 Å)", "Pd3": "1 B at 2.05 Å, 1 As at 2.59 Å, 7 Pd at 2.71 to 3.02 Å and 4 Ca (2 at 3.11 and 2 at 3.49 Å)", "B": "6 Pd (2 at 2.05, 2 at 2.07 and 2 at 2.10 Å) [BPd₆ octahedron, angles 86 to 95°]", "As": "6 Pd (2 at 2.46, 2 at 2.50 and 2 at 2.59 Å) and 4 Ca at 3.42 Å"}, "lowest_mixture_of_other_formulas": [{"formula": "Ca2Pd6B", "space_group": "Fm-3m", "share_of_atoms": 0.659, "formation_energy_eV_per_atom": -0.699, "structure_is_from": "Alexandria"}, {"formula": "CaPd3As2", "space_group": "C2/m", "share_of_atoms": 0.3, "formation_energy_eV_per_atom": -0.775, "structure_is_from": "Alexandria"}, {"formula": "CaB6", "space_group": "Pm-3m", "share_of_atoms": 0.025, "formation_energy_eV_per_atom": -0.477, "structure_is_from": "the Materials Project"}, {"formula": "Pd2B", "space_group": "Pnnm", "share_of_atoms": 0.016, "formation_energy_eV_per_atom": -0.277, "structure_is_from": "the Materials Project"}], "energy_above_that_mixture_meV_per_atom": 40}, "structure": {"origin_choice": 2, "cell": {"a": 5.732, "b": 8.647, "c": 7.095}, "sites": [["Ca", "4e", 0.25, 0.0355, 0.2155], ["Pd", "4e", 0.25, 0.0083, 0.6589], ["Pd", "4f", 0.5023, 0.25, 0.9009], ["Pd", "4f", 0.5133, 0.25, 0.4952], ["B", "2a", 0.25, 0.25, 0.6914], ["As", "2b", 0.25, 0.75, 0.8161]], "relaxed_in": "r²SCAN", "before_relaxation": {"source": "a calculated one from the Alexandria database", "space_group": "Pmmn", "origin_choice": 2, "cell": {"a": 5.812, "b": 8.747, "c": 7.116}, "sites": [["Ca", "4e", 0.25, 0.034, 0.2173], ["Pd", "4e", 0.25, 0.0088, 0.6605], ["Pd", "4f", 0.5021, 0.25, 0.9034], ["Pd", "4f", 0.5133, 0.25, 0.496], ["B", "2a", 0.25, 0.25, 0.6932], ["As", "2b", 0.25, 0.75, 0.8135]]}}, "notes_on_the_results": {"notes": ["The formation energy is relative to fcc Ca, fcc Pd (ferromagnetic in r²SCAN, unlike the real metal; the moments lower that metal by about 10 meV per Pd atom), α-rhombohedral B and black As (not its usual form).", "No lower state came from starting with parallel spins."]}, "run_times": {"relaxation_and_ground_state": ["The learned potential PET-MAD, first guess at the structure, which DFT may not use (20 atoms): 17 s on 4 vCPUs (AMD EPYC).", "r²SCAN single point, 2 runs (20 atoms): 34 s (24 k-points, spin-polarised) and 35 s (96 k-points, light settings) on 4 vCPUs (Intel Xeon).", "r²SCAN single point, 3 runs (20 atoms): from 25 s (240 k-points) to 39 s (96 k-points, spin-polarised, light settings) on 16 vCPUs (Intel Xeon), summing to 89 s.", "r²SCAN relaxation (20 atoms, 120 k-points, 5 steps): 17 s on 16 vCPUs (AMD EPYC).", "r²SCAN single point with band energies (20 atoms, 120 k-points, bands at 150 k-points): 34 s on 16 vCPUs (Intel Xeon).", "Together these used 43 vCPU-minutes."]}}